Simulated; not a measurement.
{"formula": "BiTi8O7", "space_group": "Cmmm", "property": "phonon spectrum", "method": {"name": "harmonic phonons by finite displacements in r²SCAN", "program": "Our DFT code for the forces and phonopy 4.13 for the interpolation, with our own scripts for the force constants and sums", "known_error": "In our tests of r²SCAN, 11 of 136 crystals with a measured structure had an imaginary mode, and in 7 crystals whose lowest mode was at 20i to 73i cm⁻¹, VASP's lay within 9 cm⁻¹ of it."}, "notes": ["The force constants are from frozen waves at 9 distinct wavevectors, on a superlattice that is at least 12 Å across. The softest waves were calculated again with more k-points.", "The electrons are smeared by 0.15 eV, which weakens any anomaly that comes from the Fermi surface.", "The zone's boundary is listed only where a wave doubles the cell.", "The k-points can move a metal's low modes far: in our tests a denser mesh raised one by half in one metal, and made a large imaginary one real in another.", "The spectrum is that of this magnetic state, and weak moments that the real metal lacks could hide an instability.", "A negative frequency is an imaginary one.", "Wavevectors q are in the reciprocal axes of the conventional cell. After ≡ comes the shortest equivalent one.", "The vibrations are calculated without spin–orbit coupling, which can shift them with such heavy atoms.", "The remaining notes are on the crystal's structure and ground state.", "Without a U, r²SCAN can turn an insulating oxide or halide with moments into a metal."], "caution": "Some of these results are doubtful; see the notes after them.", "values": {"has_imaginary_modes": true, "most_imaginary_frequency_cm-1": -12, "most_imaginary_at": "q = (1, 0, 1/2)", "highest_frequency_cm-1": 568, "optical_frequencies_at_gamma_cm-1": [73, 87, 95, 123, 146, 158, 160, 170, 183, 186, 187, 197, 202, 218, 234, 256, 257, 258, 266, 271, 286, 311, 322, 332, 334, 383, 388, 391, 402, 406, 430, 454, 457, 458, 496, 502, 507, 507, 511, 517, 542, 542, 558, 562, 563], "frequencies_at_zone_boundary_cm-1": {"q = (1, 0, 1/2)": [-12, 78, 103, 120, 131, 153, 180, 193, 194, 198, 208, 211, 212, 217, 218, 232, 237, 238, 250, 251, 266, 284, 288, 297, 348, 350, 350, 352, 381, 391, 397, 399, 402, 428, 451, 455, 457, 466, 472, 494, 505, 505, 510, 533, 540, 543, 544, 546], "q = (1, 0, 0) ≡ (0, 1, 0)": [52, 59, 64, 74, 78, 107, 145, 153, 158, 160, 165, 175, 180, 184, 194, 204, 213, 217, 241, 249, 257, 264, 264, 299, 311, 317, 346, 346, 381, 388, 396, 402, 405, 430, 443, 452, 475, 497, 501, 503, 507, 508, 516, 540, 548, 558, 564, 566], "q = (0, 0, 1/2)": [55, 70, 102, 125, 133, 153, 179, 193, 199, 202, 207, 210, 213, 222, 224, 230, 231, 238, 252, 265, 268, 271, 288, 290, 327, 332, 365, 366, 375, 383, 400, 406, 408, 422, 443, 456, 464, 470, 474, 486, 494, 509, 514, 538, 538, 541, 544, 549], "q = (1/2, 1/2, 0)": [59, 70, 72, 98, 99, 100, 118, 126, 129, 148, 170, 183, 186, 188, 196, 201, 230, 232, 245, 246, 246, 248, 248, 288, 291, 327, 334, 354, 387, 389, 395, 396, 397, 434, 447, 456, 459, 472, 492, 501, 505, 506, 523, 539, 540, 554, 564, 567], "q = (1/2, 1/2, 1/2)": [70, 82, 105, 123, 131, 160, 165, 174, 194, 194, 199, 206, 213, 216, 229, 234, 236, 236, 252, 258, 262, 269, 292, 295, 320, 347, 360, 362, 377, 392, 404, 413, 420, 423, 440, 445, 460, 460, 474, 479, 499, 507, 512, 532, 537, 541, 546, 555]}, "dispersion_cm-1": {"(ζ, 0, 0)": {"ζ = 0": [0, 0, 0, 73, 87, 95, 123, 146, 157, 160, 171, 183, 186, 187, 197, 202, 218, 234, 256, 257, 258, 265, 271, 286, 311, 322, 332, 334, 383, 388, 391, 402, 406, 430, 454, 457, 458, 496, 502, 507, 507, 511, 517, 542, 542, 558, 562, 563], "ζ = 1/2*": [59, 65, 75, 98, 100, 106, 122, 122, 134, 140, 162, 183, 187, 188, 195, 217, 225, 228, 241, 246, 246, 248, 250, 289, 291, 327, 332, 355, 386, 390, 395, 396, 397, 434, 447, 453, 465, 469, 493, 501, 505, 506, 523, 537, 541, 554, 564, 568], "ζ = 1": [52, 59, 64, 74, 78, 107, 145, 153, 158, 160, 165, 175, 180, 184, 194, 204, 213, 217, 241, 249, 257, 264, 264, 299, 311, 317, 346, 346, 381, 388, 396, 402, 405, 430, 443, 452, 475, 497, 501, 503, 507, 508, 516, 540, 548, 558, 564, 566]}, "(0, ζ, 0)": {"ζ = 0": [0, 0, 0, 73, 87, 95, 123, 146, 157, 160, 171, 183, 186, 187, 197, 202, 218, 234, 256, 257, 258, 265, 271, 286, 311, 322, 332, 334, 383, 388, 391, 402, 406, 430, 454, 457, 458, 496, 502, 507, 507, 511, 517, 542, 542, 558, 562, 563], "ζ = 1/2*": [34, 34, 65, 74, 80, 101, 116, 149, 158, 162, 172, 180, 182, 192, 203, 203, 213, 218, 252, 257, 257, 261, 265, 292, 311, 319, 340, 341, 382, 388, 393, 402, 405, 436, 438, 456, 469, 496, 503, 504, 507, 513, 514, 541, 545, 558, 563, 565], "ζ = 1": [52, 59, 64, 74, 78, 107, 145, 153, 158, 160, 165, 175, 180, 184, 194, 204, 213, 217, 241, 249, 257, 264, 264, 299, 311, 317, 346, 346, 381, 388, 396, 402, 405, 430, 443, 452, 475, 497, 501, 503, 507, 508, 516, 540, 548, 558, 564, 566]}, "(0, 0, ζ)": {"ζ = 0": [0, 0, 0, 73, 87, 95, 123, 146, 157, 160, 171, 183, 186, 187, 197, 202, 218, 234, 256, 257, 258, 265, 271, 286, 311, 322, 332, 334, 383, 388, 391, 402, 406, 430, 454, 457, 458, 496, 502, 507, 507, 511, 517, 542, 542, 558, 562, 563], "ζ = 1/4": [70, 82, 85, 120, 122, 125, 145, 161, 170, 175, 194, 200, 205, 205, 217, 220, 236, 241, 245, 250, 263, 275, 297, 300, 304, 320, 332, 346, 383, 391, 399, 400, 414, 414, 452, 465, 466, 479, 485, 498, 505, 511, 516, 529, 537, 538, 548, 551], "ζ = 1/2": [55, 70, 102, 125, 133, 153, 179, 193, 199, 202, 207, 210, 213, 222, 224, 230, 231, 238, 252, 265, 268, 271, 288, 290, 327, 332, 365, 366, 375, 383, 400, 406, 408, 422, 443, 456, 464, 470, 474, 486, 494, 509, 514, 538, 538, 541, 544, 549]}}, "density_of_states": {"bin_width_cm-1": 40, "percent_of_modes": [0, 4, 5, 7, 10, 10, 11, 6, 6, 7, 6, 9, 10, 9, 1], "percent_imaginary": 0.1}, "mean_frequency_cm-1": null, "zero_point_energy_meV_per_atom": null, "vibrational_entropy_J_per_K_mol_atoms": null, "isochoric_heat_capacity_J_per_K_mol_atoms": null}, "structure": {"cell": {"a": 7.791, "b": 16.871, "c": 3.021}, "sites": [["Bi", "2a", 0, 0, 0], ["Ti", "4h", 0.328, 0, 0.5], ["Ti", "4j", 0, 0.2957, 0.5], ["Ti", "8p", 0.184, 0.1713, 0], ["O", "2b", 0.5, 0, 0], ["O", "4j", 0, 0.1778, 0.5], ["O", "8q", 0.1777, 0.3795, 0.5]], "relaxed_in": "r²SCAN", "starting_structure": "a calculated one from the Materials Project"}, "ground_state": {"method": "r²SCAN", "program": "our DFT code", "energy_above_hull_meV_per_atom": 28, "magnetic_order": "ferromagnetic", "kind_of_order_is_decided_in_this_method": false}, "notes_on_the_results": {"notes": ["Those differ slightly, which adds to the error of any difference between the runs, and can by itself fail a check.", "There are imaginary modes at 1 of the 9 wavevectors that were calculated. The lowest calculated mode is 12i cm⁻¹ at q = (1, 0, 1/2). It has 68% of its kinetic energy on Ti, 18% on Bi and 14% on O. Ti moves furthest. So in r²SCAN the crystal would distort at 0 K, but that functional can invent such a mode in a magnetic metal. In our test it gave a stable ferromagnet (hcp Co) a mode of about 250i cm⁻¹ in two codes, where PBEsol has a real one at 266 cm⁻¹. The interpolation between the waves goes down to 25i cm⁻¹, which may be its own error.", "The sums over the modes don't count as values, since they need every mode to be real. With every imaginary mode taken as a real one of the same size, the sums over the zone give a mean frequency of 319 cm⁻¹, a zero-point energy of 59.4 meV per atom, and at 298 K an entropy of 20.4 and a heat capacity of 20.1 J/(K·mol of atoms).", "It's calculated as a metal, without LO–TO splitting, so if the real crystal has a gap, the top of each band of modes may be too low.", "The forces are those of its calculated ferromagnetic order at 0 K.", "The dispersion's lines are in the reciprocal axes of the conventional cell, and run from Γ up to the wave that doubles the primitive cell. A point with * is interpolated, which is least sure for the lowest branches, and can make a real mode imaginary. Here the interpolation may well make the lowest modes too soft.", "The remaining notes are on the crystal's structure and ground state.", "The magnetic order is undecided, since the lowest states are too close to rank with confidence. DFT often gives a metal weak moments that the real one lacks, so this one's may not be real."]}, "run_times": {"this_property": ["Our DFT code, r²SCAN single point, 74 runs (spin-polarised): from 30 s (16 atoms, 512 k-points) to 5.7 min (32 atoms, 256 k-points) on 16 vCPUs (AMD EPYC), summing to 4.7 h.", "Our DFT code, r²SCAN single point, 35 runs (spin-polarised): from 58 min (32 atoms, 576 k-points) to 1.8 h (64 atoms, 128 k-points) on 16 vCPUs (AMD EPYC), summing to 49 h.", "phonopy, phonon spectrum and thermal properties from given force constants (16 atoms): 3 s on 4 vCPUs (AMD EPYC).", "phonopy, phonon density of states from given force constants (16 atoms): 2 s on 4 vCPUs (AMD EPYC).", "phonopy, phonon dispersion from given force constants (16 atoms): 2 s on 4 vCPUs (AMD EPYC).", "Together these used 856 vCPU-hours."]}}